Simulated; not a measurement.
{"formula": "Ta3Cr3N", "space_group": "Fd-3m", "property": "a calculation that gave no result", "of": {"calculation": "a search for hops corrected by DFT", "settings": {"ion": "N", "by": "interstitial", "directions": 1}}, "method": {"name": "a search for hops corrected by DFT, for the crystal as relaxed in r²SCAN", "program": "UPET 0.3.1, and the DFT code"}, "notes": ["The remaining notes are on the crystal's structure and ground state.", "r²SCAN can give a metal moments that are too large, or that the real one lacks, and can choose the wrong order.", "r²SCAN puts the magnetic metals Cr, Fe and Co too low in energy beside many of their compounds, so this crystal's energy above the hull may be too high."], "structure": {"origin_choice": 2, "cell": {"a": 11.407}, "sites": [["Ta", "48f", 0.4321, 0.125, 0.125], ["Cr", "16c", 0, 0, 0], ["Cr", "32e", 0.2042, 0.2042, 0.2042], ["N", "16d", 0.5, 0.5, 0.5]], "relaxed_in": "r²SCAN", "starting_structure": "a calculated one from the Materials Project"}, "ground_state": {"method": "r²SCAN", "program": "dft", "energy_above_hull_meV_per_atom": 40, "magnetic_order": "ferrimagnetic"}, "notes_on_the_results": {"notes": ["No barrier is given for interstitial N, since DFT didn't settle the saddle in 10 steps from the learned potential's structure. The search ran in the learned potential PET-OMat, in a supercell of 112 atoms that repeats every 11.4 Å, with the crystal's lattice held. The interstitial is neutral, since the crystal is a metal. As the potential relaxes it in this supercell, without DFT, the interstitial can rest in several forms. Form A is at (0.12, 0.13, 0.62), with 6 Ta at 2.18 Å and 4 N at 2.55 Å. Form B, which is 0.76 eV higher, is at (0.08, 0.44, 0.44), with 1 Cr at 1.78 Å and 1 Ta at 1.98 Å. Energies are counted from the interstitial's lowest form, and the potential's values, in the same supercell, are in brackets. Those values, all of the potential's other figures below and the lengths of the hops come from structures that the potential relaxed and DFT didn't. The interstitial's hops calculated in r²SCAN are one from form B to form B, of 2.23 Å along ⟨110⟩, with its saddle at 0.72 eV (1.16); one from form B to form B, of 1.32 Å, at 2.14 eV (1.09). DFT's steps broke off before they had settled the saddle at 2.14 eV, so that energy is only the last step's, and is no result. The potential's own energies, on structures that it relaxed and DFT didn't, give 1.16 eV in this supercell. Taken as they stand, DFT's give a path in all three directions at 2.14 eV. That figure comes from a run that broke down, so it is no result. In the supercell the potential has 1.16 eV for the saddle that limits its own easiest path, and on the same structures, with no atom moved, a second potential, MACE-MPA-0, has 0.95 eV."]}, "run_times": {"this_calculation": ["The learned potential PET-OMat, relaxations and nudged elastic bands for an interstitial's hops, then single points of the smaller cell in MACE-MPA-0 (113 atoms, at least 3 paths, minima and saddles relaxed again with 225 atoms): 9.2 min on 16 vCPUs (AMD EPYC).", "The learned potential PET-OMat, finite-difference Hessian to precondition DFT's steps, 3 runs (113 atoms): 2.1 to 2.2 min each on 4 vCPUs (AMD EPYC), summing to 6.4 min.", "r²SCAN single point, 4 runs (113 atoms, 54 k-points, spin-polarised): 4.2 to 17 min each on 16 vCPUs (AMD EPYC), summing to 41 min.", "r²SCAN single point, 17 runs (113 atoms, 54 k-points, spin-polarised): 12 to 21 min each on 32 vCPUs (AMD EPYC), summing to 4.4 h.", "Together these used 154 vCPU-hours."]}}